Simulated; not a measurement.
{"formula": "Mo2SeS3", "space_group": "P3m1", "property": "vacancy", "of": {"defect": "Se vacancy", "charge": 0}, "method": {"name": "r²SCAN+rVV10 supercell, relaxed in a fixed cell", "program": "dft", "known_error": "In 25 pure metals the vacancy's energy was 0.3 eV from the measured one on average and up to 1.1 eV off, and five vacancies other than O's in compounds with a gap were 0.2 to 1.1 eV too low; no alloy or metallic compound was checked, and of magnetic compounds only two oxides, whose O vacancies were 0.3 and 0.9 eV too high."}, "notes": ["It is in a supercell of 72 atoms that repeats every 11.1 Å.", "In the compound the chemical potential of Se is at most its element's, and wherever it is lower, the vacancy costs less by as much.", "Only the neutral defect was calculated, though in a crystal with a gap a charged one may cost less."], "caution": "The crystal's structure or ground state is in some doubt; see the notes after the results.", "structure": {"cell": {"a": 3.205, "c": 12.595}, "sites": [["Mo", "1a", 0, 0, 0], ["Mo", "1b", "1/3", "2/3", 0.4899], ["Se", "1a", 0, 0, 0.6252], ["S", "1a", 0, 0, 0.3682], ["S", "1b", "1/3", "2/3", 0.1228], ["S", "1b", "1/3", "2/3", 0.8773]], "relaxed_in": "r²SCAN+rVV10", "starting_structure": "a calculated one from the Materials Project"}, "values": {"formation_energy_with_its_atom_put_in_its_element_eV": 2.55, "the_same_with_no_atom_moved_eV": 2.86, "element_as": "trigonal Se (space group P3_121)", "change_of_net_moment_muB": 0.0}, "ground_state": {"method": "r²SCAN+rVV10", "program": "dft", "energy_above_hull_meV_per_atom": 7, "magnetic_order": "none"}, "notes_on_the_results": {"notes": ["Relaxing moves the nearest atoms: 3 Mo by 0.03 Å inwards on average.", "The crystal's gap in r²SCAN+rVV10 is 0.80 eV, and the vacancy leaves no level deep in it, and no free electrons or holes. Its filled levels lie in the valence band or near it, so any electrons that it frees lie that low, which doesn't rule out a deep donor.", "A learned potential (PET-OMat) gave DFT its first guess, and found no other low minimum by pushing the atoms around this vacancy.", "The remaining notes are on the crystal's structure and ground state.", "An estimate puts this formula's other structure higher. It rests on a stored DFT result in the DFT code's r²SCAN, shifted by a fit to the scale of the DFT code's r²SCAN+rVV10. Only the shift depends on a structure that a learned potential relaxed.", "At its size, the gap in r²SCAN+rVV10 is typically 20 to 40% too narrow, by our tests, and can be under half the real one."]}, "run_times": {"this_property": ["The learned potential PET-OMat, relaxations of a supercell with a vacancy (71 atoms, 1 defect position): 35 s on 16 vCPUs (AMD EPYC).", "r²SCAN+rVV10 relaxation in a fixed cell, 2 runs (2×2×2 k-mesh): 25 s (72 atoms, 4 steps) and 31 s (71 atoms, 7 steps) on 16 vCPUs (AMD EPYC).", "r²SCAN+rVV10 single point, 4 runs (71 atoms): from 16 s (2×2×2 k-mesh) to 58 s (2×2×2 k-mesh, spin-polarised) on 16 vCPUs (AMD EPYC), summing to 2.6 min.", "r²SCAN+rVV10 single point, 2 runs (6 atoms): 7 s (576 k-points) and 7 s (96 k-points) on 4 vCPUs.", "Together these used 67 vCPU-minutes.", "Its runs, timed or not, include those on the perfect crystal, but not any shared ones behind its element's energy."]}}